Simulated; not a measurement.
{"formula": "Y4Pd5Pt", "space_group": "C2/m", "property": "Bader charges", "method": {"name": "r²SCAN, with Bader's analysis of the density", "program": "our DFT code", "known_error": "In our tests on over 100 crystals, our DFT code's and VASP's mean charges of an element differed by 0.01 e in the median, and by about 0.3 e at most, in perchlorates, where our DFT code's match a calculation with all the electrons."}, "notes": ["Sites are numbered by element in the order of the structure's list, and are given only where an element's atoms differ by 0.05 e or more.", "A Bader charge is not an oxidation state: in a salt it's usually smaller, and in an alloy it also counts how the atoms share the space.", "Our own script averages the atoms' charges, and gives any maximum of the density on a bond between two like atoms of a non-metal or metalloid to those atoms.", "Electrons between the atoms, as in an electride, count as an atom's unless the density has a maximum there.", "The values leave out spin–orbit coupling."], "values": {"mean_charges_e": {"Y": 1.72, "Pd": -1.15, "Pt": -1.13}, "charges_of_unlike_sites_e": {"Y1": 1.7, "Y2": 1.75, "Pd1": -0.66, "Pd2": -1.54, "Pd3": -1.0}, "mean_basin_volumes_Å3": {"Y": 15.2, "Pd": 23.8, "Pt": 23.9}}, "structure": {"cell": {"a": 16.404, "b": 4.458, "c": 5.639, "beta": 98.89}, "sites": [["Y", "4i", 0.1704, 0, 0.8243], ["Y", "4i", 0.3932, 0, 0.6948], ["Pd", "2a", 0, 0, 0], ["Pd", "4i", 0.2345, 0, 0.3436], ["Pd", "4i", 0.4362, 0, 0.2155], ["Pt", "2c", 0, 0, 0.5]], "relaxed_in": "r²SCAN", "starting_structure": "a calculated one from the Alexandria database"}, "ground_state": {"method": "r²SCAN", "program": "our DFT code", "energy_above_hull_meV_per_atom": 53, "magnetic_order": "none"}, "run_times": {"this_property": ["Our DFT code, r²SCAN single point with Bader charges (10 atoms, 540 k-points): 16 s on 16 vCPUs (AMD EPYC)."]}}